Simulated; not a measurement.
{"material": "Cu₃Au(111) on CoSi₂(111) (fluorite structure)", "family": "metal films on silicides and a germanide", "design": {"metal": "Cu3Au(111)", "substrate": "CoSi2(111)"}, "interface": "Cu₃Au(111) on CoSi₂(111) (fluorite structure)", "metal_structure": "L1₂", "model": "A clean film on a clean face, at 0 K. It is strained to a common cell with at least six of its atoms to a layer, and never to a smaller one or a multiple of that, even where the two lattices match, so it usually meets the face at many different sites. The work of adhesion is the work to part them, or twice the metal's surface energy if that is less. The contact angle follows from it by the Young–Dupré equation.", "method": "r²SCAN+rVV10 with PAW at 450 eV, in the DFT code. The learned potential PET-MAD searched for the face's reconstruction and the film's placing, and DFT relaxed the lowest that it found, with the ceramic's lower half held and the film's outer layers rigid. There is no dipole correction. The metal's surface energy is for the film's own strain, by r²SCAN+rVV10, with its own PAW datasets and a smooth cutoff centred on 450 eV. The crystal was strained in the plane as the film is, and its planes' spacing was relaxed. A slab of eight such planes, with one cell in the plane and so no room to reconstruct, was relaxed along its normal, and counted from that crystal. Left free, its planes had moved sideways by under 0.5 Å. With no strain that method gives 1.63 J/m², against 1.63 at 450 eV in the DFT code. Each material's crystal, the ceramic's surface energy and an insulator's band edges were calculated once beforehand, and aren't among this design's timed runs. The crystals and edges are from the DFT code, and a surface energy whose method isn't given above is from the DFT code.", "check_against_measurements": {"summary": "No measurement of wetting was found for these crystals, so the values are unchecked. On insulating oxides and halides, the same method's changes were 0.73 J/m² off, against 0.84 for predicting none.", "properties": {}}, "warnings": ["The film is perfectly ordered, and none of its elements is let gather at a face. Its contact angle is only formal."], "caution": "Some of these results are doubtful; see the notes after them.", "work_of_adhesion_J_per_m2": 2.85, "work_to_part_J_per_m2": 2.85, "work_to_part_before_sides_relax_J_per_m2": 3.51, "work_to_part_by_PET_MAD_J_per_m2": 2.07, "given_back_as_sides_relax_J_per_m2": {"film": 0.57, "ceramic": 0.09}, "contact_angle_degrees": 24, "metal_surface_energy_J_per_m2": 1.49, "ceramic_surface_energy_mean_of_both_faces_J_per_m2": 1.98, "first_layer_above_highest_ceramic_atom_angstrom": 1.86, "first_layer_to_nearest_ceramic_atom": {"Au–Si": {"least_angstrom": 2.51, "mean_angstrom": 2.69, "film_atoms": 4, "film_atoms_near_the_least": 3, "near_means_within_angstrom": 0.35}, "Au–Co": {"least_angstrom": 2.81, "mean_angstrom": 3.25, "film_atoms": 4, "film_atoms_near_the_least": 1, "near_means_within_angstrom": 0.35}, "Cu–Si": {"least_angstrom": 2.35, "mean_angstrom": 2.41, "film_atoms": 12, "film_atoms_near_the_least": 12, "near_means_within_angstrom": 0.35}, "Cu–Co": {"least_angstrom": 2.5, "mean_angstrom": 2.8, "film_atoms": 12, "film_atoms_near_the_least": 9, "near_means_within_angstrom": 0.35}}, "in_the_top_angstrom_of_a_cell_of_the_bare_face": "1 Si and 1 Co", "area_angstrom2": 85.4, "film_principal_strains": [-0.0552, -0.0552], "angle_as_laid_between_film_shortest_in_plane_bond_and_face_shortest_repeat_degrees": 19.1, "k_mesh": [3, 3, 1], "crystals": ["CoSi₂ is indexed in Fm-3m, with a = 5.308 Å, as DFT relaxed it. It started from the Crystallography Open Database's entry 1008148, which PET-MAD relaxed first.", "Cu₃Au is indexed in Pm-3m, with a = 3.716 Å, as DFT relaxed it. It started from the Crystallography Open Database's entry 9013496, which PET-MAD relaxed first."], "structure_relaxed_by_PET_MAD": {"cell_angstrom": [[-1.877, 9.751, 0.0], [-7.506, -6.501, 0.0], [0.0, 0.0, 27.397]], "elements": ["Si", "Si", "Si", "Si", "Si", "Si", "Si", "Co", "Co", "Co", "Co", "Co", "Co", "Co", "Si", "Si", "Si", "Si", "Si", "Si", "Si", "Si", "Si", "Si", "Si", "Si", "Si", "Si", "Co", "Co", "Co", "Co", "Co", "Co", "Co", "Si", "Si", "Si", "Si", "Si", "Si", "Si", "Si", "Si", "Si", "Si", "Si", "Si", "Si", "Co", "Co", "Co", "Co", "Co", "Co", "Co", "Si", "Si", "Si", "Si", "Si", "Si", "Si", "Cu", "Cu", "Cu", "Cu", "Cu", "Cu", "Cu", "Cu", "Cu", "Cu", "Cu", "Cu", "Au", "Au", "Au", "Au", "Cu", "Cu", "Cu", "Cu", "Cu", "Cu", "Cu", "Cu", "Cu", "Cu", "Cu", "Cu", "Au", "Au", "Au", "Au", "Cu", "Cu", "Cu", "Cu", "Cu", "Cu", "Cu", "Cu", "Cu", "Cu", "Cu", "Cu", "Au", "Au", "Au", "Au", "Cu", "Cu", "Cu", "Cu", "Cu", "Cu", "Cu", "Cu", "Cu", "Cu", "Cu", "Cu", "Au", "Au", "Au", "Au"], "positions_angstrom": [[-3.748, 2.173, 5.5], [-1.872, 5.423, 5.5], [-7.501, 2.173, 5.5], [-1.872, -1.078, 5.5], [-7.501, -4.328, 5.5], [-5.625, -1.078, 5.5], [-5.625, 5.423, 5.5], [-5.623, 1.09, 6.154], [-3.746, 4.341, 6.154], [-1.869, 7.591, 6.154], [-3.746, -2.16, 6.154], [-1.869, 1.09, 6.154], [-7.499, -2.16, 6.154], [-7.499, 4.341, 6.154], [-7.498, 0.007, 6.939], [-5.622, 3.257, 6.939], [-3.745, 6.508, 6.939], [-5.622, -3.243, 6.939], [-3.745, 0.007, 6.939], [-1.869, 3.257, 6.939], [-7.498, -6.494, 6.939], [-5.63, 1.084, 8.44], [-3.753, 4.334, 8.44], [-1.876, 7.584, 8.44], [-3.753, -2.167, 8.44], [-1.876, 1.084, 8.44], [-7.506, -2.167, 8.44], [-7.506, 4.334, 8.44], [-7.506, 0.0, 9.237], [-5.63, 3.25, 9.237], [-3.753, 6.501, 9.237], [-5.63, -3.25, 9.237], [-3.753, 0.0, 9.237], [-1.877, 3.25, 9.237], [0.0, 0.0, 9.237], [-3.754, 2.173, 10.004], [-1.884, 5.408, 10.012], [-7.506, 2.164, 10.003], [-1.862, -1.085, 10.011], [-7.504, -4.333, 10.048], [-5.623, -1.082, 10.004], [-5.631, 5.431, 10.012], [-7.536, -0.037, 11.515], [-5.638, 3.294, 11.515], [-3.749, 6.499, 11.512], [-5.674, -3.25, 11.469], [-3.702, -0.014, 11.514], [-1.849, 3.202, 11.471], [-1.844, 9.789, 11.469], [-3.748, 2.218, 12.309], [-1.914, 5.317, 12.33], [-7.549, 2.137, 12.309], [-1.768, -1.072, 12.331], [-7.5, -4.337, 12.48], [-5.582, -1.113, 12.311], [-5.69, 5.498, 12.332], [-5.625, 1.082, 12.781], [-3.884, 4.423, 13.027], [-1.884, 7.419, 13.028], [-3.604, -2.096, 13.027], [-1.968, 1.032, 13.034], [-7.501, -2.059, 13.037], [-7.41, 4.272, 13.034], [-7.022, 4.485, 15.358], [-3.442, 7.949, 14.867], [-6.225, -0.308, 14.582], [-2.02, 3.221, 13.984], [-9.288, 3.139, 13.978], [-5.157, 6.053, 14.866], [-7.872, -1.823, 15.362], [-4.12, 1.273, 14.584], [-6.533, 2.301, 14.575], [-2.649, 5.515, 14.858], [-5.576, -3.116, 13.977], [-1.984, 0.599, 15.359], [-7.501, -4.331, 15.341], [-4.008, -1.243, 15.373], [-8.458, 0.858, 15.375], [-4.417, 3.664, 15.378], [-7.069, -2.96, 17.553], [-3.315, 0.28, 17.492], [-7.893, 1.876, 17.658], [-4.257, 5.168, 17.498], [-1.412, 1.877, 17.548], [-5.184, -1.256, 17.655], [-2.351, 6.749, 17.486], [-6.091, 3.506, 17.497], [-6.549, -5.394, 17.551], [-2.794, -2.144, 17.49], [-7.498, -0.511, 17.494], [-3.826, 2.654, 17.658], [-1.941, 4.301, 17.342], [-5.634, 1.091, 16.736], [-0.879, -0.563, 17.352], [-4.704, -3.712, 17.342], [-7.981, -5.677, 19.752], [-4.228, -2.427, 19.752], [-8.919, -0.802, 19.752], [-5.166, 2.449, 19.752], [-6.104, -4.052, 19.752], [-2.351, -0.802, 19.752], [-7.042, 0.823, 19.752], [-3.289, 4.074, 19.752], [-8.45, -3.239, 19.752], [-4.697, 0.011, 19.752], [-9.388, 1.636, 19.752], [-5.635, 4.886, 19.752], [-7.512, 3.261, 19.752], [-3.758, 6.512, 19.752], [-6.573, -1.614, 19.752], [-2.82, 1.636, 19.752], [-7.042, 4.615, 21.897], [-3.289, 7.866, 21.897], [-6.104, -0.26, 21.897], [-2.351, 2.99, 21.897], [-8.919, 2.99, 21.897], [-5.166, 6.241, 21.897], [-7.981, -1.885, 21.897], [-4.228, 1.365, 21.897], [-6.573, 2.178, 21.897], [-2.82, 5.428, 21.897], [-5.635, -2.698, 21.897], [-1.882, 0.553, 21.897], [-7.512, -4.323, 21.897], [-3.758, -1.073, 21.897], [-8.45, 0.553, 21.897], [-4.697, 3.803, 21.897]]}, "structure_relaxed_by_DFT": {"cell_angstrom": [[-1.877, 9.751, 0.0], [-7.506, -6.501, 0.0], [0.0, 0.0, 27.397]], "elements": ["Si", "Si", "Si", "Si", "Si", "Si", "Si", "Co", "Co", "Co", "Co", "Co", "Co", "Co", "Si", "Si", "Si", "Si", "Si", "Si", "Si", "Si", "Si", "Si", "Si", "Si", "Si", "Si", "Co", "Co", "Co", "Co", "Co", "Co", "Co", "Si", "Si", "Si", "Si", "Si", "Si", "Si", "Si", "Si", "Si", "Si", "Si", "Si", "Si", "Co", "Co", "Co", "Co", "Co", "Co", "Co", "Si", "Si", "Si", "Si", "Si", "Si", "Si", "Cu", "Cu", "Cu", "Cu", "Cu", "Cu", "Cu", "Cu", "Cu", "Cu", "Cu", "Cu", "Au", "Au", "Au", "Au", "Cu", "Cu", "Cu", "Cu", "Cu", "Cu", "Cu", "Cu", "Cu", "Cu", "Cu", "Cu", "Au", "Au", "Au", "Au", "Cu", "Cu", "Cu", "Cu", "Cu", "Cu", "Cu", "Cu", "Cu", "Cu", "Cu", "Cu", "Au", "Au", "Au", "Au", "Cu", "Cu", "Cu", "Cu", "Cu", "Cu", "Cu", "Cu", "Cu", "Cu", "Cu", "Cu", "Au", "Au", "Au", "Au"], "positions_angstrom": [[-3.748, 2.173, 5.5], [-1.872, 5.423, 5.5], [-7.501, 2.173, 5.5], [-1.872, -1.078, 5.5], [-7.501, -4.328, 5.5], [-5.625, -1.078, 5.5], [-5.625, 5.423, 5.5], [-5.623, 1.09, 6.154], [-3.746, 4.341, 6.154], [-1.869, 7.591, 6.154], [-3.746, -2.16, 6.154], [-1.869, 1.09, 6.154], [-7.499, -2.16, 6.154], [-7.499, 4.341, 6.154], [-7.498, 0.007, 6.939], [-5.622, 3.257, 6.939], [-3.745, 6.508, 6.939], [-5.622, -3.243, 6.939], [-3.745, 0.007, 6.939], [-1.869, 3.257, 6.939], [-7.498, -6.494, 6.939], [-5.63, 1.084, 8.44], [-3.753, 4.334, 8.44], [-1.876, 7.584, 8.44], [-3.753, -2.167, 8.44], [-1.876, 1.084, 8.44], [-7.506, -2.167, 8.44], [-7.506, 4.334, 8.44], [-7.506, 0.0, 9.237], [-5.63, 3.25, 9.237], [-3.753, 6.501, 9.237], [-5.63, -3.25, 9.237], [-3.753, 0.0, 9.237], [-1.877, 3.25, 9.237], [0.0, 0.0, 9.237], [-3.759, 2.172, 10.006], [-1.888, 5.409, 10.015], [-7.508, 2.16, 10.006], [-1.864, -1.088, 10.015], [-7.506, -4.334, 10.052], [-5.623, -1.081, 10.007], [-5.632, 5.431, 10.015], [-7.547, -0.038, 11.503], [-5.644, 3.302, 11.502], [-3.755, 6.5, 11.512], [-5.68, -3.248, 11.469], [-3.704, -0.016, 11.502], [-1.856, 3.206, 11.469], [-1.852, 9.791, 11.468], [-3.758, 2.214, 12.324], [-1.925, 5.311, 12.352], [-7.549, 2.14, 12.324], [-1.764, -1.071, 12.352], [-7.508, -4.334, 12.498], [-5.588, -1.105, 12.326], [-5.7, 5.51, 12.352], [-5.632, 1.083, 12.772], [-3.884, 4.413, 12.997], [-1.886, 7.433, 12.999], [-3.62, -2.097, 12.999], [-1.956, 1.042, 13.009], [-7.505, -2.08, 13.01], [-7.433, 4.286, 13.01], [-7.028, 4.492, 15.318], [-3.44, 7.933, 14.924], [-6.233, -0.296, 14.609], [-2.045, 3.202, 14.029], [-9.262, 3.134, 14.028], [-5.155, 6.063, 14.924], [-7.894, -1.825, 15.315], [-4.14, 1.257, 14.609], [-6.534, 2.291, 14.607], [-2.682, 5.511, 14.922], [-5.591, -3.084, 14.029], [-1.986, 0.589, 15.315], [-7.51, -4.331, 15.308], [-4.018, -1.251, 15.326], [-8.468, 0.85, 15.327], [-4.424, 3.653, 15.326], [-7.066, -2.958, 17.492], [-3.317, 0.266, 17.444], [-7.914, 1.881, 17.596], [-4.245, 5.172, 17.431], [-1.414, 1.874, 17.491], [-5.18, -1.279, 17.597], [-2.358, 6.754, 17.436], [-6.08, 3.51, 17.447], [-6.549, -5.398, 17.493], [-2.797, -2.154, 17.437], [-7.508, -0.507, 17.445], [-3.812, 2.667, 17.597], [-1.929, 4.298, 17.326], [-5.636, 1.089, 16.782], [-0.885, -0.555, 17.323], [-4.71, -3.725, 17.321], [-7.979, -5.679, 19.689], [-4.226, -2.429, 19.689], [-8.918, -0.804, 19.689], [-5.165, 2.447, 19.689], [-6.103, -4.054, 19.689], [-2.35, -0.804, 19.689], [-7.041, 0.821, 19.689], [-3.288, 4.072, 19.689], [-8.449, -3.241, 19.689], [-4.695, 0.009, 19.689], [-9.387, 1.634, 19.689], [-5.634, 4.884, 19.689], [-7.51, 3.259, 19.689], [-3.757, 6.51, 19.689], [-6.572, -1.616, 19.689], [-2.819, 1.634, 19.689], [-7.041, 4.613, 21.835], [-3.288, 7.864, 21.835], [-6.103, -0.262, 21.835], [-2.35, 2.988, 21.835], [-8.918, 2.988, 21.835], [-5.165, 6.239, 21.835], [-7.979, -1.887, 21.835], [-4.226, 1.363, 21.835], [-6.572, 2.176, 21.835], [-2.819, 5.426, 21.835], [-5.634, -2.7, 21.835], [-1.881, 0.551, 21.835], [-7.51, -4.325, 21.835], [-3.757, -1.075, 21.835], [-8.449, 0.551, 21.835], [-4.695, 3.801, 21.835]]}, "notes_on_the_results": {"warnings": ["The first layer has been pulled out of shape. For 3 of its 12 Cu, the nearest atom of the film's other layers is 3.47 to 3.48 Å away, against 2.58 Å as it was laid. Parting the film just behind that layer wasn't calculated.", "To fit the cell, the film's area is reduced by over 5%. The metal's surface energy is that strained film's. The comparison with measurements used unstrained ones, so it doesn't test this one.", "The work to part, the contact angle and any cap on the work of adhesion are the strained film's too. A thick film or a drop would shed the strain, and its values would need a less strained cell.", "In every placing that PET-MAD tried, some atom left its layer, so this interface is not abrupt."]}, "run_times": ["search of a film's placings with PET-MAD (127 atoms): 130 s on 16 vCPUs (AMD EPYC).", "r²SCAN+rVV10 relaxation of a slab, 5 runs (63 to 127 atoms): 39 to 1,266 s each on 16 vCPUs (AMD EPYC).", "r²SCAN+rVV10 relaxation of a metal's crystal and slab, 4 runs (32 atoms): 66 to 204 s each on 16 vCPUs (AMD EPYC, Intel Xeon)."]}